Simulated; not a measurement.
{"formula": "Sr3Lu4O9", "space_group": "R32", "property": "refractive index and optical absorption", "method": {"name": "r²SCAN by independent particles, moved to HSE06's gap, without excitons, local fields, phonons or spin–orbit coupling", "program": "dft", "known_error": "In our tests on 54 crystals with direct gaps over 1.2 eV, it missed the refractive index measured below the gap by 3% on average, while Abbe numbers were about a quarter too high, and absorption near the edge was often only half the measured."}, "notes": ["r²SCAN puts lutetium's filled 4f level too high, so it may form the valence top here or mix into it, where a real crystal's doesn't.", "The remaining notes are on the crystal's structure and ground state.", "The gap in r²SCAN is typically 20 to 30% too narrow, by our tests."], "caution": "The crystal's structure or ground state is in some doubt; see the notes after the results.", "values": {"refractive_index_at_long_wavelengths": 1.89, "electronic_permittivity": 3.59, "refractive_index_at_589_nm": 1.93, "refractive_index_at_589_nm_by_polarisation": {"across c": 1.92, "along c": 1.94}, "birefringence_at_long_wavelengths": 0.019, "birefringence_at_589_nm": 0.023, "abbe_number": 41, "onset_of_direct_absorption_at_1_per_μm_eV": 4.81, "onset_above_band_gap_eV": 0.1, "onset_of_direct_absorption_at_10_per_μm_eV": 5.44, "direct_absorption_at_589_nm_per_μm": 0, "efficiency_of_an_ideal_solar_cell_0.5_μm_thick_by_direct_absorption_percent": 0.0}, "structure": {"cell": {"a": 5.865, "c": 24.673}, "sites": [["Sr", "3a", 0, 0, 0], ["Sr", "6c", 0, 0, 0.4133], ["Lu", "6c", 0, 0, 0.1558], ["Lu", "6c", 0, 0, 0.2816], ["O", "9d", 0.5832, 0, 0], ["O", "18f", 0.0135, 0.4187, 0.4435]], "relaxed_in": "r²SCAN", "starting_structure": "a calculated one from the Open Quantum Materials Database"}, "ground_state": {"method": "r²SCAN", "program": "dft", "energy_above_hull_meV_per_atom": 68, "magnetic_order": "none"}, "notes_on_the_results": {"notes": ["Every transition is moved up by 1.19 eV, which makes the least direct gap 4.71 eV, as in HSE06. That is also its band gap.", "The transition across r²SCAN's least direct gap, at Γ, is allowed: its Kane energy 2|p|²/m is 1.28 eV, as a mean over polarisations (0.00 across c and 3.8 along c).", "Some polarisation reaches 1 per μm at 4.72 eV, and at 4.95 eV all of them do, a spread of 0.23 eV. By axis, it is first reached at 4.95 eV across c and 4.72 eV along c.", "Up to 12 eV, the mean ε₂, smoothed, has peaks of 1.1 at 5.5 eV and 4.6 at 9.3 eV.", "The onsets share the error of HSE06's gap. In our tests on crystals other than halides to which it gave 4 to 6 eV, HSE06 missed 14 measured band gaps by 0.4 eV on average, nearly always too narrow, and 28 edges of absorption by as much, either way.", "The remaining notes are on the crystal's structure and ground state.", "Another structure of this formula, one built by analogy with a form of Ba₃Lu₄O₉, in space group R3, lies 15 meV per atom below the crystal."]}, "run_times": {"this_property": ["HSE06 single point with band energies (16 atoms, 25 k-points, bands at 3 k-points): 27 s on 16 vCPUs (AMD EPYC).", "r²SCAN single point with independent-particle optics, 2 runs (16 atoms, 108 k-points): 31 s (1 k-point for the optics, 65 empty bands) and 9.4 min (87 empty bands) on 4 vCPUs (AMD EPYC).", "Together these used 47 vCPU-minutes."]}}